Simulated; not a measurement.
{"material": "amorphous GeO₂", "defect": "Ga in place of Ge", "method": "These results are calculated by density functional theory, in the hybrid HSE06 unless a key names another functional. The film is modelled by 6 periodic cells, with no surface, which were chosen from 11 for a low energy and a wide gap. First the learned potential PET-MAD-S 1.6 quenched them from the melt at about 60 K/ps, with springs to keep hot anions from pairing. r²SCAN then aged each by keeping whichever of over 100 local disturbances lowered it, and r²SCAN+rVV10 relaxed it to zero stress. Plain r²SCAN then relaxed its atoms once more. Each site is a random Ge atom of a cell. The film only relaxes about the defect, and isn't melted or annealed with it, so an impurity that was there during growth may be bonded otherwise. Our plane-wave PAW DFT code relaxed each charge at fixed volume and spin, first in r²SCAN (500 eV) from distorted starts and from the neighbouring charges' structures, and then in HSE06 (450 eV) from the best of those, at the k-point (¼, ¼, ¼), with Γ too for the band edges. Spin–orbit coupling and zero-point motion are left out. Charged cells have Kumagai and Oba's correction, and vertical levels that of Gake et al., both in our own code, with the film's dielectric constants from perturbation theory in r²SCAN, at Γ in one to three of its cells.", "known_error": "In our tests, mostly on vacancies, H and main-group guests in oxides and nitrides, a site's thermodynamic level in HSE06 moved by 0.05 eV in VASP at the same structures (root mean square), by 0.2 in a cell four times as large, and by 0.2 with 60% more starts, which moved a mean of six sites by 0.1. Most hardly moved, and a few by 1 eV or more. Those starts moved HSE06's vertical levels by 0.4 eV, and formation energies in both HSE06 and r²SCAN by 0.2, apart from two sites in Si₃N₄. Where we compared them, HSE06's gaps of such cells lay from about 1.5 eV under measured ones (SiO₂ and AlN) to about 1 over (Nb₂O₅), so whether a level near an edge is in a real film's gap isn't settled.", "check_against_measurements": "In HSE06, eleven vertical levels in amorphous oxides were 0.9 eV from measured absorption, photoemission and detrapping energies (root mean square), which misses our bar of 0.6, though an absorption also has the attraction that these leave out. The error in a change was 1.2 eV, against 2.1 for predicting none. HSE06's thermodynamic levels in two silicate glasses failed against redox potentials in melts: under 80% of pairs were in order, and changes were worse than predicting none. A melt compensates each charge and these cells don't, and the errors follow the defect's charge, by about 1 eV for each unit.", "definitions": "A level is the Fermi level at which two relaxed charges are equal in energy, whatever barrier lies between them. A vertical level keeps the atoms of its first charge, and has no attraction between electron and hole. Each method's edges are its own highest filled and lowest empty levels of the same cell with nothing added. They can be tail states, and they and the film's own traps can lie on the miscoordinated atoms that a fast quench leaves. U is the level at which a charge gains an electron less that at which it loses one. It is given only at sites where every carrier is on or beside the defect, and the spin on the Ga changes in both steps with no bond between anions made or broken, so its mean needn't be the difference of the mean levels. A carrier counts as spread if under about half of it lies in a sphere of 15 atoms' volume. So small a cell can't hold a shallow, hydrogen-like state. A state with no unpaired electron is spin-restricted. Each method has its own state of each charge, which is the lowest that it found, except that one with a spread carrier has to be 0.7 eV lower to count, and one with a carrier trapped elsewhere 0.5 eV. Charges that weren't tried can be lower, as the film itself can trap further carriers. A bond is any contact within 0.45 Å of the covalent radii's sum that no third atom bridges at over 80°. Formation energies have the Fermi level at the method's own valence edge, and exchange atoms with α-Ga and Ge. They leave out what the glass itself gained, where undoing the defect shows a gain. If the Ga held all the change, its formal valence would be the charge plus 4. An atom's spin or share is that in its Voronoi cell.", "charges_tried": ["0", "−1", "−2"], "charges_left_out_as_too_large_for_the_cell": ["−3"], "site": "1 of 6", "place_angstrom": [3.76, 1.46, 8.54], "bonds_of_the_Ge_that_was_there_in_r2scan": "O at 1.74, O at 1.75, O at 1.75, O at 1.75 Å", "the_host_cells_atoms_by_number_of_bonds_in_r2scan": {"Ge": {"4": 36}, "O": {"2": 72}}, "structure_before_relaxing_made_from_the_r2scan_host": {"lattice_angstrom": [[11.444, -0.068, -0.373], [-0.068, 12.42, 0.459], [-0.373, 0.459, 12.699]], "positions_angstrom": {"Ge1": [0.64, 10.19, 10.14], "Ge2": [9.76, 11.11, 5.65], "Ge3": [7.08, 12.01, 9.67], "Ge4": [5.91, 4.74, 8.58], "Ge5": [6.96, 0.12, 1.42], "Ge6": [3.32, 8.8, 7.38], "Ge7": [0.88, 7.41, 3.14], "Ge8": [10.49, 8.45, 7.55], "Ge9": [5.76, 1.45, 11.22], "Ge10": [6.03, 5.96, 5.7], "Ge11": [4.54, 4.21, 11.34], "Ge12": [0.27, 11.69, 3.42], "Ge13": [8.16, 3.76, 5.12], "Ge14": [1.44, 3.83, 12.11], "Ge15": [4.86, 7.42, 12.42], "Ge16": [2.68, 9.98, 2.54], "Ge17": [5.54, 9.24, 9.69], "Ge18": [11.09, 4.19, 6.23], "Ge19": [-0.17, 1.21, 6.78], "Ge20": [9.24, 10.26, 10.93], "Ge21": [9.39, 7.96, 2.38], "Ge22": [6.57, 2.08, 7.36], "Ge23": [7.41, 10.18, 3.67], "Ge24": [11.04, 1.77, 0.88], "Ge25": [1.26, 6.89, 6.11], "Ge26": [7.54, 7.35, 8.1], "Ge27": [8.21, 2.91, 2.11], "Ge28": [0.89, 6.27, 0.23], "Ge29": [9.81, 11.58, 0.73], "Ge30": [2.2, 9.34, 12.5], "Ge31": [4.9, 8.51, 4.62], "Ge32": [7.41, 5.89, 1.35], "Ge33": [0.74, 2.91, 9.08], "Ge34": [9.13, 7.42, 12.09], "Ge35": [1.94, 11.64, 7.79], "O36": [2.0, 11.35, 3.38], "O37": [0.73, 11.54, 9.04], "O38": [10.75, 7.72, 3.42], "O39": [8.85, 8.56, 10.79], "O40": [8.56, 11.0, 12.35], "O41": [9.99, 7.98, 0.74], "O42": [-0.13, 2.69, 5.87], "O43": [2.2, 10.05, 10.9], "O44": [10.34, 1.03, 12.32], "O45": [4.0, 8.82, 8.98], "O46": [7.2, 0.84, 10.44], "O47": [-0.19, 7.68, 6.62], "O48": [9.27, 7.39, 8.2], "O49": [3.12, 3.36, 11.92], "O50": [4.82, 2.18, 7.36], "O51": [8.93, 3.19, 3.67], "O52": [0.53, 3.16, 10.78], "O53": [8.59, 9.48, 2.59], "O54": [8.43, 6.52, 2.62], "O55": [9.79, 12.65, 6.44], "O56": [5.65, 8.4, 11.22], "O57": [6.99, 0.42, 7.7], "O58": [0.75, 5.27, 5.72], "O59": [0.22, 4.37, 8.26], "O60": [11.0, 10.74, 1.7], "O61": [6.97, 1.68, 2.2], "O62": [11.59, 8.7, 8.89], "O63": [5.23, 5.09, 7.0], "O64": [6.9, 4.88, 4.66], "O65": [10.4, 6.26, 11.86], "O66": [4.81, 5.71, 12.12], "O67": [1.22, 12.79, 6.71], "O68": [9.61, 2.77, 1.06], "O69": [6.83, 8.86, 8.59], "O70": [6.88, 6.09, 9.13], "O71": [2.57, 7.23, 7.22], "O72": [4.83, 6.77, 4.71], "O73": [4.55, 9.16, 6.2], "O74": [8.69, -0.15, 1.33], "O75": [0.0, 0.98, 2.76], "O76": [1.9, 7.39, 4.55], "O77": [6.58, 8.83, 4.34], "O78": [4.05, 9.3, 3.34], "O79": [2.1, 10.03, 7.13], "O80": [0.99, 2.8, 0.84], "O81": [7.37, 2.39, 5.86], "O82": [7.71, 6.5, 12.42], "O83": [2.35, 2.47, 8.58], "O84": [0.73, 8.37, 12.38], "O85": [6.99, 3.35, 8.51], "O86": [9.37, 4.56, 6.12], "O87": [4.39, 1.25, 10.16], "O88": [9.79, 9.9, 6.9], "O89": [6.29, 11.24, 2.87], "O90": [8.56, 11.1, 9.56], "O91": [7.15, 7.08, 6.42], "O92": [11.1, 10.93, 4.53], "O93": [5.89, 3.14, 11.66], "O94": [1.48, 8.75, 2.23], "O95": [4.52, 4.48, 9.6], "O96": [3.01, 10.24, 0.84], "O97": [10.94, 10.61, 10.99], "O98": [3.29, 8.02, 12.79], "O99": [8.21, 11.12, 4.89], "O100": [0.92, 6.08, 1.99], "O101": [5.96, 0.07, 0.0], "O102": [3.44, 12.25, 8.41], "O103": [5.73, 10.94, 10.03], "O104": [7.15, 4.21, 1.62], "O105": [1.58, 5.57, 12.19], "O106": [-0.32, 1.65, 8.48], "O107": [6.05, 6.98, 1.27], "Ga108": [3.76, 1.46, 8.54]}}, "gap_in_hse06_ev": 5.41, "gap_in_r2scan_ev": 4.13, "levels": [{"charges": "0/−1", "above_valence_edge_in_hse06_ev": 1.7, "below_conduction_edge_in_hse06_ev": 3.7, "above_valence_edge_in_r2scan_ev": 0.93, "notes_on_hse06": ["Here the spin changes on the atoms beside the Ga, and hardly on the Ga itself."]}, {"charges": "−1/−2", "above_valence_edge_in_hse06_ev": null, "below_conduction_edge_in_hse06_ev": null, "notes_on_hse06": ["Here there is no value, as a carrier is spread over the cell at charge −2."]}], "vertical_levels": [{"from_charge": "0", "to_charge": "−1", "above_valence_edge_in_hse06_ev": 3.29, "below_conduction_edge_in_hse06_ev": 2.12}, {"from_charge": "−1", "to_charge": "0", "above_valence_edge_in_hse06_ev": 0.54, "below_conduction_edge_in_hse06_ev": 4.87}], "states_in_hse06": [{"charge": "0", "unpaired_electrons": 1, "carriers": "on or beside the defect", "lowest_of_the_charges_tried_at_fermi_levels": "below 1.70 eV", "formation_energy_in_r2scan_ev": 1.85, "bonds_of_the_added_Ga": "O at 1.78, O at 1.78, O at 1.82, O at 2.00 Å", "atoms_with_most_spin": [{"atom": "O50", "spin": 0.85, "from_the_added_atom_angstrom": 2.0, "bonds": "Ge at 1.84, Ga at 2.00 Å"}], "other_minima": [{"uncorrected_energy_over_this_in_hse06_ev": 0.24, "unpaired_electrons": 1}], "unpaired_electrons_tried_in_either_method": [1], "starts": {"HSE06": 3, "r²SCAN": 15}, "largest_force_ev_per_angstrom": 0.024, "relaxed_positions_of_atoms_that_moved_over_0.15_angstrom": {"Ge35": [2.05, 11.68, 7.66], "O37": [0.95, 11.59, 9.02], "O42": [-0.27, 2.68, 5.95], "O50": [4.81, 2.11, 7.13], "O58": [0.83, 5.18, 5.84], "O59": [0.0, 4.37, 8.35], "O81": [7.53, 2.36, 5.86], "O83": [2.28, 2.65, 8.56], "O85": [6.84, 3.25, 8.49], "O102": [3.56, 12.35, 8.14], "Ga108": [3.62, 1.49, 8.62]}}, {"charge": "−1", "unpaired_electrons": 0, "lowest_of_the_charges_tried_at_fermi_levels": "above 1.70 eV", "formation_energy_in_r2scan_ev": 2.78, "correction_included_in_hse06_ev": 0.32, "bonds_of_the_added_Ga": "O at 1.81, O at 1.83, O at 1.83, O at 1.84 Å", "unpaired_electrons_tried_in_either_method": [0], "starts": {"HSE06": 1, "r²SCAN": 7}, "largest_force_ev_per_angstrom": 0.015, "relaxed_positions_of_atoms_that_moved_over_0.15_angstrom": {"O42": [-0.26, 2.64, 5.96], "O47": [-0.18, 7.5, 6.7], "O50": [4.87, 2.23, 7.2], "O55": [9.82, 12.55, 6.58], "O58": [0.85, 5.14, 5.82], "O59": [0.05, 4.34, 8.34], "O81": [7.54, 2.34, 5.86], "O88": [9.79, 9.75, 6.78], "O94": [1.37, 8.8, 2.39]}}, {"charge": "−2", "unpaired_electrons": 1, "carriers": "some spread over the cell", "bonds_of_the_added_Ga": "O at 1.81, O at 1.83, O at 1.83, O at 1.84 Å", "atoms_with_most_spin": [{"atom": "Ge12", "spin": 0.04, "from_the_added_atom_angstrom": 6.8, "bonds": "O at 1.75, O at 1.76, O at 1.76, O at 1.77 Å"}], "unpaired_electrons_tried_in_either_method": [1], "starts": {"HSE06": 2, "r²SCAN": 11}, "largest_force_ev_per_angstrom": 0.016, "relaxed_positions_of_atoms_that_moved_over_0.15_angstrom": {"O42": [-0.26, 2.64, 5.95], "O47": [-0.19, 7.49, 6.68], "O50": [4.87, 2.22, 7.18], "O55": [9.81, 12.54, 6.58], "O58": [0.85, 5.14, 5.79], "O59": [0.06, 4.35, 8.32], "O81": [7.54, 2.33, 5.86], "O88": [9.77, 9.74, 6.8]}}]}